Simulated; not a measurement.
{"formula": "GaAlCrF6", "space_group": "C2", "property": "refractive index and optical absorption", "method": {"name": "r²SCAN+U by independent particles, moved to HSE06's gap, without excitons, local fields, phonons or spin–orbit coupling", "program": "dft", "known_error": "We have no test on magnets, and in our tests on 54 other crystals with direct gaps over 1.2 eV, it missed the refractive index measured below the gap by 3% on average."}, "notes": ["In a magnet one shift for all transitions is crude, and those within an ion's own shell, which colour many such crystals, are missing.", "The onsets share the error of HSE06's gap. In our tests on 44 magnetic insulators of 3d metals, HSE06 missed the measured gap, mostly an edge of absorption, by 0.7 eV on average, and was usually too wide.", "Coordinates of k are in the reciprocal axes of the conventional cell.", "The remaining notes are on the crystal's structure and ground state.", "In our tests on five chlorides and bromides, the gap in r²SCAN with a U was up to 1.5 eV too narrow. We have tested no fluoride, whose gap may be several eV too narrow.", "r²SCAN+U can choose the wrong magnetic order, or give one to a crystal that really has none."], "caution": "The crystal's structure or ground state is in some doubt; see the notes after the results.", "values": {"refractive_index_at_long_wavelengths": 1.5, "electronic_permittivity": 2.26, "refractive_index_at_589_nm": 1.52, "birefringence_at_long_wavelengths": 0.009, "birefringence_at_589_nm": 0.01, "abbe_number": 45, "onset_of_direct_absorption_at_1_per_μm_eV": 4.33, "onset_above_band_gap_eV": 0.1, "onset_of_direct_absorption_at_10_per_μm_eV": 7.04, "direct_absorption_at_589_nm_per_μm": 0, "efficiency_of_an_ideal_solar_cell_0.5_μm_thick_by_direct_absorption_percent": 0.0}, "structure": {"cell": {"a": 5.582, "b": 8.828, "c": 5.471, "beta": 90.83}, "sites": [["Ga", "2a", 0, 0, 0], ["Al", "2b", 0, 0.3118, 0.5], ["Cr", "2b", 0, 0.6501, 0.5], ["F", "4c", 0.1147, 0.4693, 0.6887], ["F", "4c", 0.1252, 0.176, 0.7085], ["F", "4c", 0.215, 0.8043, 0.6592]], "relaxed_in": "r²SCAN+U (U = 1 eV on Cr)", "starting_structure": "a calculated one from the Alexandria database"}, "ground_state": {"method": "r²SCAN+U", "program": "dft", "energy_above_hull_meV_per_atom": 162, "magnetic_order": "ferromagnetic", "kind_of_order_is_decided_in_this_method": false}, "notes_on_the_results": {"notes": ["Every transition is moved up by 1.92 eV, which makes the least direct gap 4.33 eV, as in HSE06. The band gap in HSE06 is 4.23 eV, and without phonons nothing is absorbed between the two.", "The transition across r²SCAN+U's least direct gap, at the zone-boundary point k = (0, 1, 0.5), is weak: its Kane energy 2|p|²/m is 0.03 eV, as a mean over polarisations. No transition at that point up to 3.0 eV higher has a mean Kane energy of 1 eV.", "The polarisations' onsets lie close together: their spread, from where one reaches 1 per μm to where all do, is 0.03 eV.", "Up to 11 eV, the mean ε₂, smoothed by 0.1 eV, has peaks of 0.42 at 6.5 eV, 2.9 at 7.6 eV and 2.5 at 8.7 eV.", "The remaining notes are on the crystal's structure and ground state.", "The magnetic order is undecided, since the lowest states are too close to rank with confidence.", "The gap depends on the order: in r²SCAN+U and on the same k-points, another state, with opposed spins and no net moment, has a gap that is 0.07 eV wider."]}, "run_times": {"this_property": ["HSE06 single point with band energies (9 atoms, 63 k-points, bands at 7 k-points, spin-polarised): 36 s on 16 vCPUs (AMD EPYC).", "r²SCAN+U single point with independent-particle optics (9 atoms, 360 k-points, 72 bands, k·p interpolation between the k-points, spin-polarised): 47 s on 16 vCPUs (AMD EPYC).", "r²SCAN+U single point with independent-particle optics (9 atoms, 360 k-points, 1 k-point for the optics, 19 empty bands, spin-polarised): 35 s on 16 vCPUs (AMD EPYC).", "Together these used 31 vCPU-minutes."]}}